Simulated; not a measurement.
{"formula": "YTiSbO6", "space_group": "P312", "property": "Bader charges", "method": {"name": "r²SCAN, with Bader's analysis of the density", "program": "our DFT code", "known_error": "In our tests on over 100 crystals, our DFT code's and VASP's mean charges of an element differed by 0.01 e in the median, and by about 0.3 e at most, in perchlorates, where our DFT code's match a calculation with all the electrons."}, "notes": ["A Bader charge is not an oxidation state: in a salt it's usually smaller, and in an alloy it also counts how the atoms share the space.", "Our own script averages the atoms' charges, and gives any maximum of the density on a bond between two like atoms of a non-metal or metalloid to those atoms.", "The values leave out spin–orbit coupling.", "The remaining notes are on the crystal's structure and ground state.", "In a wide-gap oxide of Ti, V, Nb, Ta, Mo or W, the gap in r²SCAN is typically 0 to 15% below the measured edge of absorption, by our tests."], "structure": {"cell": {"a": 5.17, "c": 4.86}, "sites": [["Y", "1a", 0, 0, 0], ["Ti", "1d", "1/3", "2/3", 0.5], ["Sb", "1f", "2/3", "1/3", 0.5], ["O", "6l", 0.002, 0.3625, 0.2784]], "relaxed_in": "r²SCAN", "starting_structure": "a calculated one, made by putting other elements into a structure from the Materials Project or the Crystallography Open Database and relaxing it with the learned potential PET-OMat"}, "values": {"mean_charges_e": {"Y": 2.36, "Ti": 2.36, "Sb": 3.08, "O": -1.3}, "mean_basin_volumes_Å3": {"Y": 12.9, "Ti": 6.8, "Sb": 8.8, "O": 14.0}}, "ground_state": {"method": "r²SCAN", "program": "our DFT code", "energy_above_hull_meV_per_atom": 20, "magnetic_order": "none"}, "run_times": {"this_property": ["Our DFT code, r²SCAN single point with Bader charges (9 atoms, 392 k-points): 13 s on 4 vCPUs (AMD EPYC)."]}}